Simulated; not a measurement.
{"formula": "Rb2BaUSe4", "space_group": "P2/m", "property": "magnetic ordering temperature, exchange couplings and magnons", "method": {"name": "r²SCAN+rVV10 fit to collinear orders' energies, with a classical Monte Carlo", "program": "The DFT code and UppASD 6.0.2", "known_error": "Our tests had too few crystals with such spins to give its error."}, "notes": ["These values belong to the calculated collinear order, which may well not be the real one, and another order would have others.", "The couplings are from the energies of collinear orders, with the relaxed crystal held. 14 runs were made, in cells of up to 32 atoms. The k-meshes have 24 to 48 points.", "The Curie–Weiss temperature is much rougher than an ordering temperature, and can have the wrong sign where couplings compete.", "With the same couplings, quantum spins S would have mean-field and Curie–Weiss temperatures (S + 1)/S times as large as these classical ones.", "The remaining notes are on the crystal's structure and ground state.", "A partly filled 5f shell has several states in r²SCAN, and a calculation can end in one that is up to 0.1 eV per atom above the lowest, with another gap and another ranking of the magnetic orders.", "The ground state's moments on uranium are the spins alone, without the orbital moments that spin–orbit coupling brings. The real moments on uranium, and their order, may be quite different, or they may vanish.", "r²SCAN puts the filled 5f levels of uranium too high and the empty ones too low, so the real gap may be much wider than r²SCAN's.", "r²SCAN+rVV10 can choose the wrong magnetic order, or give one to a crystal that really has none."], "caution": "Some of these results are doubtful; see the notes after them.", "structure": {"cell": {"a": 7.884, "b": 4.452, "c": 8.247, "beta": 108}, "sites": [["Rb", "1a", 0, 0, 0], ["Rb", "1e", 0.5, 0.5, 0], ["Ba", "1f", 0, 0.5, 0.5], ["U", "1g", 0.5, 0, 0.5], ["Se", "2m", 0.2759, 0, 0.706], ["Se", "2n", 0.2926, 0.5, 0.3002]], "relaxed_in": "r²SCAN+rVV10", "starting_structure": "a calculated one from the Alexandria database"}, "values": {"curie_temperature_K": null}, "ground_state": {"method": "r²SCAN+rVV10", "program": "dft", "energy_above_hull_meV_per_atom": 11, "magnetic_order": "ferromagnetic", "kind_of_order_is_decided_in_this_method": false}, "notes_on_the_results": {"notes": ["Because of the f moments of U, none of the figures below is given as a value.", "They are fitted to E = −Σ J e·e over pairs of unit vectors, so a positive J favours parallel spins. There are 4 couplings, out to 8.9 Å, which take in those of longer bonds. Of the couplings, 1 is too small to tell from none, and taken as none. The fit misses the energies by 0.14 meV per spin, where those energies span 11 meV per spin. So large a misfit could hide weak couplings that matter, so the results are rough. The spins are U 2.0 μB, by the orders' net moments. Spin–orbit coupling is left out, and the functional describes the f moments of U badly, so what follows may be far from the truth.", "The chief couplings in meV, each with the first atom's number of such neighbours: U–U +5.18 (2 at 4.45 Å), +0.14 (2 at 7.88 Å), −0.38 (2 at 8.90 Å).", "All of one atom's couplings add up to: U +9.87 meV.", "In the model this order is stable against every small turn, so no spiral, canting or other order lies lower.", "In a classical Monte Carlo (UppASD) it orders at 5.8 K, against 38 K in mean field. In one direction its order has next to no stiffness, since its layers or chains are hardly coupled or since couplings cancel, and a lone layer or chain of such spins never quite orders. So the Monte Carlo's figure is only an estimate: the temperature at which the order spreads across the finite sample that was simulated, or across one of its layers. Whether and where the real crystal orders would depend on its anisotropy and on quantum fluctuations, which are left out. The Curie–Weiss temperature is +38 K for these classical spins.", "Magnons, by UppASD's linear spin-wave theory without anisotropy: their band is 21 meV wide, and some spins twist almost freely, at least in one direction, so no stiffness is given for the long waves.", "The remaining notes are on the crystal's structure and ground state.", "The magnetic order is undecided, since the lowest states are too close to rank with confidence."]}, "run_times": {"this_property": ["r²SCAN+rVV10 single point, 14 runs (spin-polarised): from 18 s (16 atoms, 48 k-points) to 54 s (32 atoms, 24 k-points) on 16 vCPUs (Intel Xeon), summing to 6.7 min.", "UppASD, classical Heisenberg Monte Carlo temperature scan with the model's ground state and spin waves (1 spin and 3 couplings per cell, supercells of some thousands of spins): 25 s on 16 vCPUs (AMD EPYC).", "Together these used 1.9 vCPU-hours."]}}